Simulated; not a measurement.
{"formula": "UGeS", "space_group": "P4/nmm", "property": "surface energy and work function", "of": {"face": "(1 0 1)", "termination": "S, with Ge at 0.45 Å beneath it as cut"}, "method": {"name": "r²SCAN on a slab", "program": "dft", "known_error": "In our r²SCAN tests on four faces of Fe and Ni, work functions were 0.25 to 1.0 eV too low, and Fe's mean surface energy matched measurement; other magnets' are untested."}, "notes": ["The slab was started in the crystal's magnetic order, and no other was tried at the face.", "Its f electrons can settle in other orbitals than the crystal's, which isn't checked directly. In our tests that moved a metal's surface energy by about 0.1 J/m², and made an oxide's far too high.", "The surface stress is rough: in our test on one face of a metal, it went from 0.8 to 1.9 N/m with the mesh and the thickness.", "The moments are sizes, for each element's outermost atoms, however deep those lie. Each is within a sphere whose radius is about 0.4 of its atom's shortest bond, so a change in that bond at the face changes the value by that alone.", "The cut breaks 11.1 U–S (2.81 Å), 5.5 Ge–Ge (2.72 Å) and 5.5 U–Ge (3.13 Å) bonds per nm², for the two new faces together.", "The slab is bare and stoichiometric. A learned potential (PET-OMat) chose its cut and starting positions, from which r²SCAN relaxed it. A reconstruction may have been missed, and no other thickness was tried.", "The values leave out spin–orbit coupling.", "The remaining notes are on the crystal's structure and ground state.", "A partly filled 5f shell has several states in r²SCAN, and a calculation can end in one that is up to 0.1 eV per atom above the lowest, with another gap and another ranking of the magnetic orders. In our tests, r²SCAN's volumes for metals with moments on uranium ran from 4% too small to 7% too large.", "DFT can miss strong correlation in the 5f bands of uranium, so the real states at the Fermi level may be quite different.", "r²SCAN can give a metal moments that are too large, or that the real one lacks, and can choose the wrong order."], "caution": "The crystal's structure or ground state is in some doubt; see the notes after the results.", "structure": {"origin_choice": 2, "cell": {"a": 3.852, "c": 8.551}, "sites": [["U", "2c", 0.25, 0.25, 0.2881], ["Ge", "2a", 0.75, 0.25, 0], ["S", "2c", 0.25, 0.25, 0.6288]], "relaxed_in": "r²SCAN", "starting_structure": "a calculated one from the Materials Project", "slab": {"atoms": 36, "thickness_A": 10.5, "surface_cell": {"a": 3.85, "b": 18.76, "gamma": 90.0}}}, "values": {"surface_energy_J_per_m2": 0.99, "work_function_eV": 4.54, "tensile_surface_stress_averaged_over_directions_N_per_m": 0.6, "outer_atoms_move_out_from_slab_middle_A": {"S": 0.01}, "moment_within_spheres_of_topmost_atoms_μB": {"U": 2.31}, "their_moment_within_spheres_in_the_crystal_μB": {"U": 2.21}}, "ground_state": {"method": "r²SCAN", "program": "dft", "energy_above_hull_meV_per_atom": 0, "magnetic_order": "antiferromagnetic"}, "notes_on_the_results": {"notes": ["The remaining notes are on the crystal's structure and ground state.", "The ground state's moments on uranium are the spins alone, without the orbital moments that spin–orbit coupling brings. The real moments on uranium, and their order, may be quite different, and in many such metals they vanish."]}, "run_times": {"this_property": ["The learned potential PET-OMat, first guess at the structure, which DFT may not use (12 atoms): 10 s on 4 vCPUs (AMD EPYC).", "The learned potential PET-OMat, screening and relaxations of candidate slabs, 3 runs (at most 96 atoms): from 50 s (1 face) to 2.3 min (13 faces) on 16 vCPUs (AMD EPYC), summing to 4.1 min.", "r²SCAN relaxation in a fixed cell, 3 runs (spin-polarised, cell with vacuum): from 2.3 min (12 atoms, 100 k-points, 5 steps) to 43 min (36 atoms, 20 k-points, 9 steps) on 16 vCPUs, summing to 85 min.", "r²SCAN relaxation in a fixed cell (36 atoms, 30 k-points, spin-polarised, cell with vacuum, 5 steps): 54 min on 32 vCPUs (AMD EPYC).", "r²SCAN single point, 5 runs (spin-polarised): from 53 s (12 atoms, 900 k-points) to 18 min (36 atoms, 45 k-points, cell with vacuum) on 16 vCPUs, summing to 25 min.", "r²SCAN single point, 2 runs (36 atoms, 60 k-points, spin-polarised, cell with vacuum): 74 to 77 min each on 32 vCPUs (Intel Xeon).", "r²SCAN relaxation in a fixed cell, with its SCF unconverged (36 atoms, 30 k-points, spin-polarised, cell with vacuum): 7.0 min on 16 vCPUs (AMD EPYC).", "r²SCAN single point, with its SCF unconverged, 2 runs (36 atoms, 60 k-points, spin-polarised, cell with vacuum): 24 to 35 min each on 16 vCPUs (AMD EPYC).", "Together these used 158 vCPU-hours.", "These runs were for 4 cuts of its faces together."]}}